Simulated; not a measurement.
{"formula": "Ba2InSbSe5", "space_group": "Cmc2_1", "property": "relaxed structure and ground state", "method": {"name": "PBE0", "program": "dft", "in_general": "The crystal is relaxed with density functional theory in a plane-wave PAW code, using PBE0, a hybrid functional with a quarter of exact exchange, with spin. DFT starts from a learned potential's guess (PET-MAD or PET-OMat) where that lies near the starting structure, and from the starting structure too where the guess goes far. A few collinear magnetic orders are tried wherever a moment survives, and the relaxation keeps the starting symmetry unless such an order lowers it. All this is at 0 K, for perfectly ordered crystals, without zero-point energy, spin–orbit coupling, a Hubbard U or long-range dispersion forces. Here r²SCAN relaxes each crystal first and searches its magnetic orders. PBE0 then relaxes it again on a coarser k-mesh, and its energy is corrected to the usual mesh by the change that r²SCAN shows between the two. In HSE06, where we tested it, that leaves an error of about 2 meV per atom in an insulator, and up to 20 in a metal. Where both functionals give a crystal no moments and a gap of over 0.15 eV, and r²SCAN shows that the coarser mesh displaces its structure, that is corrected in the same way."}, "structure": {"cell": {"a": 4.302, "b": 19.213, "c": 13.254}, "sites": [["Ba", "4a", 0, 0.1131, 0], ["Ba", "4a", 0, 0.1292, 0.3795], ["In", "4a", 0, 0.4382, 0.2406], ["Sb", "4a", 0, 0.2182, 0.6651], ["Se", "4a", 0, 0.044, 0.6306], ["Se", "4a", 0, 0.2821, 0.0257], ["Se", "4a", 0, 0.3115, 0.3191], ["Se", "4a", 0, 0.3524, 0.6875], ["Se", "4a", 0, 0.497, 0.9091]], "relaxed_in": "PBE0", "starting_structure": "a measured one from the Crystallography Open Database", "before_relaxation": {"space_group": "Cmc2_1", "cell": {"a": 4.305, "b": 18.968, "c": 13.034}, "sites": [["Ba", "4a", 0, 0.1133, 0], ["Ba", "4a", 0, 0.128, 0.3789], ["In", "4a", 0, 0.4389, 0.238], ["Sb", "4a", 0, 0.2205, 0.6642], ["Se", "4a", 0, 0.0442, 0.6281], ["Se", "4a", 0, 0.2834, 0.0225], ["Se", "4a", 0, 0.3099, 0.3173], ["Se", "4a", 0, 0.3561, 0.6868], ["Se", "4a", 0, 0.4982, 0.9101]]}}, "values": {"volume_Å3_per_atom": 30.43, "density_g_per_cm3": 5.49, "formation_energy_eV_per_atom": -1.346, "band_gap_eV": 2.13, "least_direct_gap_eV": 2.69, "magnetic_order": "none"}, "measured": ["Measured at 153 K: a = 4.305 Å, b = 18.968 Å and c = 13.034 Å (Hao et al., Journal of Solid State Chemistry, 2012; COD 1562734). The relaxed volume is 2.9% larger. In the measured cell, the relaxed fractional coordinates put every atom within 0.08 Å of its measured place."], "notes_on_the_results": {"notes": ["Relaxed Ba₂InSbSe₅: space group Cmc2_1, 18 atoms in the primitive cell, 30.43 Å³ per atom, 5.49 g/cm³", "Neighbours: Ba1 and Ba2 have 8 Se at 3.27 to 3.71 Å. In has 4 Se (1 at 2.56, 2 at 2.62 and 1 at 2.65 Å) [InSe₄ tetrahedron, angles 96 to 115°]. Sb has 6 Se at 2.60 to 3.38 Å. Se1 has 2 In at 2.62 Å (110° apart), 1 Sb at 3.38 Å and 2 Ba at 3.48 and 3.71 Å. Se2 has 2 Sb at 2.84 Å (99° apart) and 3 Ba (1 at 3.27 and 2 at 3.36 Å). Se3 has 1 In at 2.65 Å, 2 Sb at 3.02 Å and 3 Ba (2 at 3.53 and 1 at 3.59 Å). Se4 has 1 Sb at 2.60 Å and 4 Ba at 3.35 Å. Se5 has 1 In at 2.56 Å and 4 Ba (2 at 3.27 and 2 at 3.32 Å). The shortest In–Sb distance is 3.83 Å.", "Formation energy: −1.346 eV per atom, from bcc Ba (space group Im-3m), tetragonal In (space group I4/mmm), rhombohedral Sb (space group R-3m) and trigonal Se (space group P3_121).", "Magnetism: no moments.", "r²SCAN had relaxed the crystal to 30.60 Å³ per atom.", "Band gap (PBE0): 2.13 eV, indirect, from a point near k = (0.26, 0.94, 0.01) to Γ. The least direct gap is 2.69 eV, at Γ. On this structure r²SCAN's gap is 1.17 eV, and its least direct gap is 1.67 eV. Here k is in the reciprocal axes of the conventional cell."]}, "run_times": {"this_calculation": ["r²SCAN single point, 4 runs (18 atoms): from 43 s (10 k-points) to 2.9 min (80 k-points) on 4 vCPUs, summing to 5.6 min.", "r²SCAN relaxation (18 atoms, 20 k-points, 7 steps): 13 s on 16 vCPUs (AMD EPYC).", "PBE0 relaxation (18 atoms, 10 k-points, 8 steps): 79 s on 16 vCPUs (AMD EPYC).", "r²SCAN single point with band energies, 3 runs (18 atoms, 20 k-points): from 13 s (bands at 30 k-points) to 17 s (bands at 49 k-points) on 16 vCPUs (AMD EPYC), summing to 43 s.", "PBE0 single point with band energies (18 atoms, 24 k-points, bands at 2 k-points): 3.5 min on 32 vCPUs (Intel Xeon).", "Together these used 2.9 vCPU-hours."]}}